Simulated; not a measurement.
{"formula": "CaCrO4", "space_group": "I4_1/amd", "property": "point defect", "of": {"defect": "interstitial Cr"}, "method": {"name": "r²SCAN supercell at one k-point, searched from several starting structures in PBEsol, corrected for its size, and set against HSE06's band edges", "program": "VASP 6.6.1, with our DFT code for the band edges and the permittivity, and pydefect 0.10.1 for the correction"}, "notes": ["Charges from +6 to 0 were calculated, in a supercell of 48 atoms whose images lie 9.6 Å apart. There, at one mean-value k-point, away from Γ, VASP relaxed 33 defect structures with PBEsol, and then, with r²SCAN, the best at each charge that the defect held. A relaxation stops, often at its first step in the second functional, once it is predicted to gain under 4 meV more in the first or 8 meV in the second, and that gain is counted. One that runs out of steps may have up to 50 meV left. The size correction (after Kumagai and Oba) uses a static permittivity of 7.0 to 9.9 by axis.", "Only its likeliest places were calculated, so a lower one may have been missed. Only the nearest neighbours are listed, so longer bonds may be left out.", "The remaining notes are on the crystal's structure and ground state.", "In a chromate or an alkali metal's vanadate, the gap in r²SCAN can be too wide, as four were by 15 to 23% in our tests."], "caution": "Some of these results are doubtful; see the notes after them.", "structure": {"origin_choice": 2, "cell": {"a": 7.23, "c": 6.254}, "sites": [["Ca", "4a", 0, 0.75, 0.125], ["Cr", "4b", 0, 0.25, 0.375], ["O", "16h", 0, 0.0702, 0.2154]], "relaxed_in": "r²SCAN", "starting_structure": "a measured one from the Crystallography Open Database"}, "values": {"stable_charges": null, "transition_levels": null, "formation_energy_with_fermi_level_at_valence_band_top_eV": null, "formation_energy_with_fermi_level_in_mid_gap_eV": null}, "ground_state": {"method": "r²SCAN", "program": "our DFT code", "energy_above_hull_meV_per_atom": 0, "magnetic_order": "none"}, "notes_on_the_results": {"notes": ["The band edges are HSE06's, by our DFT code, 3.7 eV apart. Aligned by the mean electrostatic potential, HSE06's valence-band top lies 0.67 eV below r²SCAN's, and its conduction-band bottom 0.45 eV above r²SCAN's, whose gap is 2.58 eV with the supercell's settings. Unless it is said below, a deep level stays put while those edges move, so its depth changes by that edge's shift.", "The defect's levels aren't settled, since at a charge of +6 the whole cell rearranged. Started from the same rearrangement, the perfect supercell gains nothing that matters in PBEsol, so the rearrangement is the defect's own, and reaches too far for this cell.", "The study goes on without counting those runs of the defect, so none of the numbers below is settled. As the Fermi level rises through the gap, the defect's charge goes from +3 to +2, then +1, then 0. (+3/+2) lies 1.07 eV above the valence-band top and 2.63 eV below the conduction-band bottom. (+2/+1) lies 1.91 eV above the valence-band top and 1.78 eV below the conduction-band bottom. (+1/0) lies 3.58 eV above the valence-band top and 0.11 eV below the conduction-band bottom. At a charge of 0 the electron has a wide orbital made of the band's own states, so that electron's energy is counted from the conduction-band bottom, and moves with it from r²SCAN to HSE06.", "At a charge of +3, with three unpaired electrons and 91% of the atoms' spin on one Cr, it has 6 O at 1.95 to 2.01 Å. At a charge of +2, with four unpaired electrons and 66% of the atoms' spin on one Cr, it has 6 O at 1.90 to 2.05 Å. At a charge of +1, with one unpaired electron and 54% of the atoms' spin on one Cr, it has 6 O at 1.94 to 2.06 Å. At a charge of 0, with two unpaired electrons and 44% of the atoms' spin on one Cr, it has 6 O at 1.95 to 2.05 Å.", "Formation energy, not settled: 0.86 eV with the Fermi level in mid-gap (−3.90 eV at the valence-band top and 2.66 eV at the conduction-band bottom), under the conditions of growth that favour the defect most, with a chemical potential, counted from the element at 0 K, of −3.91 eV for Cr, in equilibrium with solid CaCr₂O₄ from the Materials Project. Under the conditions that favour it least, it costs 1.53 eV more. Where the energy is below zero, the defect would form until it had moved the Fermi level.", "At a charge of +3 the defect can capture an electron from the conduction-band bottom, which frees 2.63 eV. Its luminescence isn't settled, since its levels aren't, so these numbers are only for information. The atoms then move, by 1.5 amu^½ Å in mass-weighted distance, and give 0.79 eV to phonons, so the emission peaks at 1.84 eV. Of that relaxation, 0.44 eV is the correction for the cell's size, mostly for the ions' polarisation beyond it. The motion and its forces are only those within the cell. By the forces that set off that motion, the phonons' mean energy is 62 meV, and so the Huang–Rhys factor is 13. That makes the band 0.52 eV wide at half its height in the cold, and 0.57 eV at 300 K. The two states' parabolas cross 1.1 eV up, which is the classical barrier to capture without light. Any error in HSE06's gap passes into these energies.", "At a charge of +6 at least one starting structure didn't settle, or rearranged the whole cell, and is left out. Where Cr has a partly filled d or f shell, its levels are less sure, since r²SCAN misplaces such a shell. The spin isn't settled, since with two unpaired electrons the charge of +2 lies only about 0.12 eV higher than with four; and with three unpaired electrons the charge of +1 lies only about 0.02 eV higher than with one; and with four unpaired electrons the charge of 0 lies only about 0.03 eV higher than with two. At a charge of +4 a state with four unpaired electrons lay lowest in PBEsol, but had some of its charge in a band. So the one that was kept, with two unpaired electrons, may be an excited state, and that charge more stable than it seems. No run was made at a negative charge, since the search stops where PBEsol shows no level of the defect's own for more electrons, so such a state isn't ruled out.", "These further numbers aren't settled. Another state at a charge of +6 isn't counted, since the whole cell rearranged. If it is counted, then by r²SCAN's own states, at +6, +5, +4, +3, +2, +1 and 0, the uncounted state at a charge of +6 misses being stable by 3.29 eV."], "on_the_method": {"known_error": "This sort of defect wasn't checked systematically, but donors' levels deeper than 0.1 eV were 0.4 eV from measured ones on average, and anion vacancies' 0.6 eV; formation energies were 0.5 eV off for Schottky and Frenkel pairs, nearly all in halides, and a like calculation of neutral oxygen vacancies was 0.8 eV off."}}, "run_times": {"this_property": ["Our DFT code, r²SCAN single point (12 atoms, 4×4×4 k-mesh): 8 s on 4 vCPUs (Intel Xeon Platinum 8488C).", "Our DFT code, HSE06 single point (12 atoms, 4×4×4 k-mesh): 18 s on 16 vCPUs (Intel Xeon).", "Our DFT code, r²SCAN single point with band energies (12 atoms, 5×5×5 k-mesh, bands at 4 k-points): 8 s on 4 vCPUs (Intel Xeon).", "Our DFT code, r²SCAN DFPT Γ-point phonons, permittivity and Born charges with their ground state (12 atoms, 5×5×5 k-mesh, further k-points of its own for the field's response): 21 s on 16 vCPUs (AMD EPYC).", "pydefect, finite-size charge corrections, 44 runs: 2 to 4 s each on 4 vCPUs, summing to 95 s.", "Its runs, timed or not, include those on the perfect crystal, and any on an element, but not those behind its hull of competing phases."]}}